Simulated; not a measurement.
{"conductor": "ZrN (rock salt)", "space_group": "Fm-3m (225)", "shape": "a free-standing (100) film", "atoms_in_the_bare_cut's_repeat": "ZrN", "nominal_thickness_nm_at_r²SCAN's_lattice": 0.23, "series": ["The (100) films of ZrN (rock salt)"], "about": "The ballistic conductance counts the channels that are open along the current, with the atoms at rest. It's the most that this perfect periodic structure could pass, with ideal contacts, and isn't a resistivity: a real line conducts far less once it's longer than a mean free path, and roughness can scatter its surface's states most.", "method": "Plane-wave PAW DFT in VASP, in r²SCAN, PBEsol, RPBE and PBEsol+SOC, at 450 eV, with the datasets N and Zr_sv, about 15 Å of vacuum and no dipole correction. The structure is r²SCAN's, and in PBEsol and RPBE it's scaled evenly to that method's own bulk volume, without being relaxed again. PBEsol+SOC adds spin–orbit coupling to PBEsol's converged potential, without further self-consistency. The self-consistent run, which gives the work function, has a Gaussian smearing of 0.06 eV, and k-points that span 60 Å or more. In its fixed potential we took the bands and their slopes at 240 k-points in r²SCAN, on a mesh that is 2 times as fine near the Fermi level. Our own script then continued each level linearly across its cell of that mesh, found the chemical potential at 300 K, and averaged the number of open channels over the electrons' energies. The bulk's values are calculated likewise, along the same direction. The nominal thickness is that of a layer that holds the conductor's atoms at the bulk's mean volume for an atom. The excess energy is at 0 K, over as much of the bulk crystal as its atoms make. 1 fΩ m² is 10⁻¹⁵ Ω m², and one quantum is 77.5 µS.", "structure_found_by": "It's a flat cut through the crystal. It keeps r²SCAN's bulk lattice along its plane, in the shortest repeat. PBEsol relaxed all its atoms, both as cut and from a shaken start with no symmetry. The shaken one ended no lower, to within 3 meV, so r²SCAN then relaxed the other. Longer repeats and other packings weren't searched, so it needn't be the lowest form, and a real film might reconstruct or break up. r²SCAN's relaxation has 0.1 eV of smearing, and k-points that span 40 Å or more. With those it also tried a start with parallel moments. Moments lowered it, but were all under 0.1 μB once it had relaxed again. r²SCAN's final run at that structure had no spin and a conductance along [011] of 1.49 per fΩ m². Another start ended 90 meV lower, with a largest moment of 0.46 μB and a conductance along [011] of 0.746 per fΩ m². We then relaxed it once more, from that other start, with the final run's settings, and with each stage taking the last one's density. It then lay 90 meV below the first of those two states. The results are all at this last structure, where the other methods start from its moments, and take a start from larger ones only if it ends over 3 meV lower. Another magnetic order may be lower still.", "tests": "Our sums gave free electrons' exact conductance within 1% in one, two and three dimensions, but they can miscount at a node or a small gap, usually upwards, unless the mesh there is very fine. Several metals' bulk conductances are within about 1% of those that a second code, our DFT code, gave by another method, and CoSi's and CuAl2's within 3%. A finer mesh moved most tested bulks' by at most about 1%. In seven films, of Cu, Ru, Mo, NiAl, MoP, CoSi and NbAs, a cutoff of 600 eV, 5 Å more vacuum, denser k-points or a finer mesh for the bands moved r²SCAN's conductance by at most 1.1%, its excess energy by 0.4% and its work function by 0.03 eV (0.7%). ", "lab_check": "The conductance hasn't been checked against measurements. The work functions missed our check, on 24 clean faces of ten elements, in films of 1.5 nm or more, against Derry, Kern and Worth's recommended values (as arXiv:1902.07811 quotes them). On average r²SCAN's were 0.28 eV (5.9%) off, PBEsol's 0.20 eV (4.2%) and RPBE's 0.41 eV (8.7%), mostly too low, where our mark was 5%. Their changes between faces were 38 to 43% off, against a mark of 35%, though about 89% had the right sign.", "doubts": ["Some of these results are doubtful; see the notes after them."], "results": {"r²SCAN": {"ballistic_conductance_along": {"[011]": {"in_quanta_of_2e2_over_h_per_nm_of_width": 2.21, "per_area_of_the_cross_section_per_fOhm_m2": 0.746, "the_bulk's_per_fOhm_m2": 1.13, "over_the_bulk's": 0.661, "quanta_with_the_chemical_potential_shifted_by_eV": {"-0.2": 2.09, "-0.1": 2.02, "+0.1": 2.34, "+0.2": 2.42}, "percent_in_the_up_spin": 77, "conductivity_over_the_bulk's_if_all_states_had_one_lifetime": 0.389}, "[001]": {"in_quanta_of_2e2_over_h_per_nm_of_width": 2.0, "per_area_of_the_cross_section_per_fOhm_m2": 0.676, "the_bulk's_per_fOhm_m2": 1.05, "over_the_bulk's": 0.644, "quanta_with_the_chemical_potential_shifted_by_eV": {"-0.2": 1.74, "-0.1": 1.74, "+0.1": 2.2, "+0.2": 2.32}, "percent_in_the_up_spin": 77, "conductivity_over_the_bulk's_if_all_states_had_one_lifetime": 0.389}}, "density_of_states_at_the_chemical_potential_per_eV_and_atom_of_the_conductor": 0.493, "the_bulk's_density_of_states": 0.323, "work_function_eV": 3.77, "excess_energy_eV_per_atom": 1.234, "excess_energy_per_nominal_surface_J_m2": 1.88, "moments_in_the_atoms'_spheres_muB": {"least": -0.05, "most": 0.46, "sum": 0.41}}, "PBEsol": {"lengths_scaled_by": 0.9931, "ballistic_conductance_along": {"[011]": {"in_quanta_of_2e2_over_h_per_nm_of_width": 4.59, "per_area_of_the_cross_section_per_fOhm_m2": 1.56, "the_bulk's_per_fOhm_m2": 1.14, "over_the_bulk's": 1.36, "quanta_with_the_chemical_potential_shifted_by_eV": {"-0.2": 3.53, "-0.1": 4.11, "+0.1": 5.02, "+0.2": 5.43}, "conductivity_over_the_bulk's_if_all_states_had_one_lifetime": 0.772}, "[001]": {"in_quanta_of_2e2_over_h_per_nm_of_width": 4.53, "per_area_of_the_cross_section_per_fOhm_m2": 1.54, "the_bulk's_per_fOhm_m2": 1.06, "over_the_bulk's": 1.46, "quanta_with_the_chemical_potential_shifted_by_eV": {"-0.2": 3.43, "-0.1": 4.04, "+0.1": 4.96, "+0.2": 5.36}, "conductivity_over_the_bulk's_if_all_states_had_one_lifetime": 0.772}}, "density_of_states_at_the_chemical_potential_per_eV_and_atom_of_the_conductor": 0.848, "the_bulk's_density_of_states": 0.324, "work_function_eV": 3.82, "excess_energy_eV_per_atom": 1.327, "excess_energy_per_nominal_surface_J_m2": 2.05, "moments_in_the_atoms'_spheres_muB": "none"}, "RPBE": {"lengths_scaled_by": 1.0071, "ballistic_conductance_along": {"[011]": {"in_quanta_of_2e2_over_h_per_nm_of_width": 3.7, "per_area_of_the_cross_section_per_fOhm_m2": 1.24, "the_bulk's_per_fOhm_m2": 1.11, "over_the_bulk's": 1.12, "quanta_with_the_chemical_potential_shifted_by_eV": {"-0.2": 2.84, "-0.1": 3.37, "+0.1": 3.87, "+0.2": 4.27}, "percent_in_the_up_spin": 74, "conductivity_over_the_bulk's_if_all_states_had_one_lifetime": 0.591}, "[001]": {"in_quanta_of_2e2_over_h_per_nm_of_width": 3.39, "per_area_of_the_cross_section_per_fOhm_m2": 1.14, "the_bulk's_per_fOhm_m2": 1.03, "over_the_bulk's": 1.1, "quanta_with_the_chemical_potential_shifted_by_eV": {"-0.2": 2.67, "-0.1": 3.15, "+0.1": 3.6, "+0.2": 4.09}, "percent_in_the_up_spin": 74, "conductivity_over_the_bulk's_if_all_states_had_one_lifetime": 0.591}}, "density_of_states_at_the_chemical_potential_per_eV_and_atom_of_the_conductor": 0.942, "the_bulk's_density_of_states": 0.344, "work_function_eV": 3.57, "excess_energy_eV_per_atom": 1.069, "excess_energy_per_nominal_surface_J_m2": 1.61, "moments_in_the_atoms'_spheres_muB": {"least": -0.05, "most": 0.4, "sum": 0.35}}, "PBEsol+SOC": {"lengths_scaled_by": 0.9931, "ballistic_conductance_along": {"[011]": {"in_quanta_of_2e2_over_h_per_nm_of_width": 4.58, "per_area_of_the_cross_section_per_fOhm_m2": 1.56, "the_bulk's_per_fOhm_m2": 1.14, "over_the_bulk's": 1.37, "quanta_with_the_chemical_potential_shifted_by_eV": {"-0.2": 3.52, "-0.1": 4.11, "+0.1": 5.02, "+0.2": 5.43}, "conductivity_over_the_bulk's_if_all_states_had_one_lifetime": 0.774}, "[001]": {"in_quanta_of_2e2_over_h_per_nm_of_width": 4.53, "per_area_of_the_cross_section_per_fOhm_m2": 1.54, "the_bulk's_per_fOhm_m2": 1.05, "over_the_bulk's": 1.46, "quanta_with_the_chemical_potential_shifted_by_eV": {"-0.2": 3.42, "-0.1": 4.04, "+0.1": 4.96, "+0.2": 5.36}, "conductivity_over_the_bulk's_if_all_states_had_one_lifetime": 0.774}}, "density_of_states_at_the_chemical_potential_per_eV_and_atom_of_the_conductor": 0.85, "the_bulk's_density_of_states": 0.324}}, "agreement_on_the_conductance_per_area": {"[011]": {"range_across_methods_as_percent_of_their_mean": 64, "it_is": "above the bulk's in some methods, and below it in others"}, "[001]": {"range_across_methods_as_percent_of_their_mean": 71, "it_is": "above the bulk's in some methods, and below it in others"}}, "inside_the_film": {"about": "In r²SCAN. The shares of the conductance along [011] weigh each state by its projections on the atoms' spheres, which favour d orbitals.", "layers": 1, "percent_of_the_conductance_by_layer_from_the_top": [["ZrN", 100.0]]}, "structure_in_r²SCAN": {"repeat_A": [[3.2402, 0.0, 0.0], [0.0, 3.2402, 0.0]], "currents'_directions": {"[011]": [1.0, 0.0, 0.0], "[001]": [0.707, 0.707, 0.0]}, "atoms_A": [["N", 1.62, 1.62, 7.5], ["Zr", 0.0, 0.0, 7.5]], "their_moments_muB": [-0.05, 0.46]}, "notes_on_the_results": {"doubts": ["It has moments in r²SCAN, unlike the bulk in these runs. r²SCAN tends to overestimate a metal's moments, so they may be too large or spurious.", "The methods differ by over half on the largest moment, which is part of their spread.", "In r²SCAN two starts ended in different states of the spins, and this is the lowest that we found."]}, "run_times": ["r²SCAN relaxation of a bulk crystal, in VASP, 2 runs (2 atoms): 19 to 39 s each on 16 vCPUs (AMD EPYC, Intel Xeon).", "r²SCAN bands of a bulk crystal, in VASP (2 atoms): 324 s on 16 vCPUs (Intel Xeon).", "PBEsol relaxation of a bulk crystal, in VASP, 2 runs (2 atoms): 15 to 22 s each on 16 vCPUs (AMD EPYC).", "PBEsol bands of a bulk crystal, in VASP (2 atoms): 155 s on 16 vCPUs (AMD EPYC).", "RPBE relaxation of a bulk crystal, in VASP, 2 runs (2 atoms): 8 to 14 s each on 16 vCPUs (AMD EPYC, Intel Xeon).", "RPBE bands of a bulk crystal, in VASP (2 atoms): 183 s on 16 vCPUs (Intel Xeon).", "PBEsol bands with spin–orbit coupling of a bulk crystal, in VASP (2 atoms): 1,030 s on 16 vCPUs (AMD EPYC).", "PBEsol relaxation of a film, in VASP, 2 runs (2 atoms): 9 to 27 s each on 16 vCPUs (Intel Xeon).", "r²SCAN relaxation of a film, in VASP, 2 runs (2 atoms): 34 to 214 s each on 16 vCPUs (AMD EPYC).", "r²SCAN single point of a film, in VASP, 2 runs (2 atoms): 135 to 286 s each on 16 vCPUs (AMD EPYC).", "r²SCAN bands of a film, in VASP, 2 runs (2 atoms): 210 to 919 s each on 16 vCPUs (AMD EPYC).", "r²SCAN single point of a bulk crystal, in VASP (2 atoms): 85 s on 16 vCPUs (AMD EPYC).", "PBEsol bands of a film, in VASP, 2 runs (2 atoms): 69 to 210 s each on 16 vCPUs (AMD EPYC).", "PBEsol single point of a bulk crystal, in VASP (2 atoms): 40 s on 16 vCPUs (AMD EPYC).", "RPBE bands of a film, in VASP, 2 runs (2 atoms): 93 to 293 s each on 16 vCPUs (AMD EPYC).", "RPBE single point of a bulk crystal, in VASP (2 atoms): 40 s on 16 vCPUs (AMD EPYC).", "PBEsol bands with spin–orbit coupling of a film, in VASP (2 atoms): 300 s on 16 vCPUs (AMD EPYC).", "r²SCAN relaxation and then bands of a film, in VASP (2 atoms): 809 s on 16 vCPUs (Intel Xeon).", "PBEsol single point of a film, in VASP (2 atoms): 129 s on 16 vCPUs (AMD EPYC).", "RPBE single point of a film, in VASP (2 atoms): 39 s on 16 vCPUs (AMD EPYC)."]}